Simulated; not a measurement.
{"formula": "YMoGe", "space_group": "Pnma", "property": "relaxed structure and formation energy", "method": {"name": "r²SCAN", "program": "dft", "known_error": "On alloys and other crystals with few anions or none in our tests, it missed measured formation enthalpies by 0.05 eV per atom and volumes by 1.5% on average. Its competing phases and elements may have used any of our builds. Put on one zero, their energies agreed within 0.13 meV per atom in nine of ten, but about one magnetic run in fifty ended in another state."}, "notes": ["A learned potential took the relaxation's first steps, and DFT finished it. No distortion of lower symmetry was looked for, except any that an order of spins or orbitals brings, so the crystal may be unstable against one.", "The hull is built from a list of measured and predicted phases of these elements, in the same method. Most of those were relaxed by a learned potential and then loosely by DFT, which in a few left the potential's cell as it was.", "In our tests the cohesive energies of 22 transition metals missed by 0.4 eV per atom on average, and a compound carries its elements' errors in proportion.", "The states at the Fermi level are averaged over about 0.1 eV.", "The formation energy is relative to hcp Y (ferromagnetic in r²SCAN, unlike the real metal; the moments lower that metal by about 40 meV per Y atom), bcc Mo and diamond Ge.", "Our list of phases has no other structure of this formula, so none was compared."], "values": {"formation_energy_eV_per_atom": -0.556, "energy_above_hull_meV_per_atom": 96, "cohesive_energy_eV_per_atom": 5.1, "band_gap_eV": 0.0, "states_at_fermi_level_per_eV_per_atom": 0.44, "unenhanced_sommerfeld_coefficient_mJ_per_K2_per_mol_of_atoms": 1.03, "density_g_per_cm3": 7.2, "volume_Å3_per_atom": 19.81, "magnetic_order": "none", "dimensions_of_bonding": 3, "is_polar": false, "nearest_neighbours_Å": {"Mo–Mo": 2.62, "Mo–Ge": 2.68, "Y–Ge": 2.9}, "neighbours": {"Y": "5 Ge (2 at 2.90, 2 at 2.93 and 1 at 3.01 Å), 5 Mo (2 at 3.28, 1 at 3.29 and 2 at 3.34 Å) and 2 Y at 3.48 Å", "Mo": "2 Mo at 2.62 Å, 4 Ge (2 at 2.68, 1 at 2.71 and 1 at 2.87 Å) and 5 Y (2 at 3.28, 1 at 3.29 and 2 at 3.34 Å)", "Ge": "4 Mo (2 at 2.68, 1 at 2.71 and 1 at 2.87 Å) and 5 Y (2 at 2.90, 2 at 2.93 and 1 at 3.01 Å)"}, "shortest_distances_of_other_pairs_Å": {"Ge–Ge": 3.83}, "lowest_mixture_of_other_formulas": [{"formula": "YGe", "space_group": "Cmcm", "share_of_atoms": 0.667, "formation_energy_eV_per_atom": -0.977, "structure_is_from": "the Materials Project"}, {"formula": "Mo", "share_of_atoms": 0.333}], "energy_above_that_mixture_meV_per_atom": 96}, "structure": {"cell": {"a": 7.255, "b": 3.827, "c": 8.56}, "sites": [["Y", "4c", 0.0501, 0.25, 0.1646], ["Mo", "4c", 0.1108, 0.25, 0.5455], ["Ge", "4c", 0.2541, 0.25, 0.8584]], "relaxed_in": "r²SCAN", "before_relaxation": {"source": "a calculated one from the Alexandria database", "space_group": "Pnma", "cell": {"a": 7.284, "b": 3.829, "c": 8.589}, "sites": [["Y", "4c", 0.0494, 0.25, 0.1646], ["Mo", "4c", 0.1126, 0.25, 0.5468], ["Ge", "4c", 0.2545, 0.25, 0.8586]]}}, "notes_on_the_results": {"notes": ["No lower state came from starting with parallel or opposed spins."]}, "run_times": {"relaxation_and_ground_state": ["The learned potential PET-MAD, first guess at the structure, which DFT may not use (12 atoms): 11 s on 4 vCPUs (AMD EPYC).", "r²SCAN single point, 10 runs (12 atoms): from 17 s (160 k-points, light settings) to 47 s (144 k-points, spin-polarised, light settings) on 4 vCPUs (Intel Xeon), summing to 5.0 min.", "r²SCAN single point, 3 runs (spin-polarised, light settings): from 6 s (12 atoms, 144 k-points) to 18 s (24 atoms, 72 k-points) on 16 vCPUs (AMD EPYC), summing to 37 s.", "r²SCAN relaxation (12 atoms, 168 k-points, 8 steps): 23 s on 16 vCPUs (Intel Xeon).", "r²SCAN single point with band energies (12 atoms, 200 k-points, bands at 198 k-points): 12 s on 16 vCPUs (Intel Xeon).", "Together these used 40 vCPU-minutes."]}}